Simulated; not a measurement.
{"formula": "Ca3Y3MgTe8", "space_group": "R-3m", "property": "orbital make-up of the electronic states", "method": {"name": "r²SCAN+rVV10, with Löwdin's projections of the states", "program": "our DFT code", "known_error": "In our tests on 61 crystals, our DFT code and VASP agreed within 0.05 eV on a centre and 1 point on a share nine times in ten, but another choice of orbitals often changes a share by 10 to 60% of itself, and typically moves a centre by 0.1 eV, or by 0.3 for an early metal's d and 0.7 for a metal's p."}, "notes": ["Our DFT code projects the states on free atoms' orbitals, made orthogonal by Löwdin's method, and our own script averages over energy, so counts and shares are approximate.", "A shell's centre is the mean energy of the middle 80% of its filled states, over all its element's atoms, and its marks are the means around their 10% and 90% points. Its count includes its share of the bonds, so a formally empty shell has one too.", "Energies are from the Fermi level, and states are counted down to −17 eV. A shell may have gaps between its marks, so its centre is a mean and needn't be a level. Weight in a distant band can pull a mark far out, and the centre too.", "Densities of states are of both spins, and are converged to about 5%, except beside narrow peaks and in dips. Those at the Fermi level are averaged over about 0.1 eV, so beside a steep edge they take in its tail.", "The rest of the states lies in shells that aren't named, such as most elements' outer s, or in no orbital, as between the atoms. Most metals' empty p shells aren't projected on, so their neighbours' counts and shares take in part of that weight.", "The empty d shell of Ca is projected on for the shares, and not for the counts.", "The d shells of Ca and Y are wide enough to take in part of the neighbours' states, so their weight in the filled states and at the Fermi level can be too high.", "These states are calculated without spin–orbit coupling, which would split Te 5p."], "structure": {"cell": {"a": 8.713, "c": 21.767}, "sites": [["Ca", "9d", 0.5, 0, 0.5], ["Y", "9e", 0.5, 0, 0], ["Mg", "3a", 0, 0, 0], ["Te", "6c", 0, 0, 0.2516], ["Te", "18h", 0.1645, 0.8355, 0.0796]], "relaxed_in": "r²SCAN+rVV10", "starting_structure": "a calculated one from the Alexandria database"}, "values": {"filled_shells": {"Y 4d": {"electrons_per_atom": 2.0, "centre_eV": null, "lower_mark_eV": null, "upper_mark_eV": -1.0}, "Te 5s": {"electrons_per_atom": 1.8, "centre_eV": -11.95, "lower_mark_eV": -12.7, "upper_mark_eV": -11.3}, "Te 5p": {"electrons_per_atom": 5.0, "centre_eV": -3.56, "lower_mark_eV": -5.0, "upper_mark_eV": -2.1}}, "states_at_the_fermi_level_per_eV_per_atom": 0.23, "mean_states_per_eV_per_atom_in_ranges_from_the_fermi_level": {"−1.5 to 0 eV": 0.044, "−0.3 to 0 eV": 0.19, "0 to 0.3 eV": 0.29, "0 to 1.5 eV": 0.43}, "shares_at_the_fermi_level_percent": {"Y 4d": 64, "Ca 3d": 22, "Te 5p": 7, "the rest": 7}, "states_at_the_fermi_level_per_eV_per_atom_of_its_element": {"Ca 3d": 0.25, "Y 4d": 0.73, "Te 5s": 0.001, "Te 5p": 0.029}}, "ground_state": {"method": "r²SCAN+rVV10", "program": "our DFT code", "energy_above_hull_meV_per_atom": 40, "magnetic_order": "none"}, "notes_on_the_results": {"notes": ["Part of Y 4d lies far down, among the s bands, which pull its lower mark down to −9.9 eV, and can pull its centre too, which comes out at −3.98 eV, so neither is given as a value.", "Within 1.5 eV of the Fermi level the density of states, per eV and atom and averaged over about 0.1 eV, is highest (0.78) at the upper end of that range. Unaveraged, it is under 0.002, as in a gap or a very light band, from about −1.59 to −0.49 eV.", "The remaining notes are on the crystal's structure and ground state.", "The ground state's Fermi level lies about 0.5 eV above a gap of about 1.1 eV, with 1 electron between them for every 15 atoms."]}, "run_times": {"this_property": ["Our DFT code, r²SCAN+rVV10 single point with density of states, 2 runs (15 atoms, 5×5×5 k-mesh, 9×9×9 k-mesh for the density of states): 35 to 61 s each on 16 vCPUs (Intel Xeon).", "Of these, the runs added for the analysis of the shells (methods run: r²SCAN+rVV10) used 9.3 vCPU-minutes.", "Of these, the runs added for the analysis of the Fermi level (methods run: r²SCAN+rVV10) used 16 vCPU-minutes.", "A calculation may also rest on runs that weren't added for it."]}}